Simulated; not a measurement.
{"formula": "NaI", "space_group": "Fm-3m", "property": "the elastic constants, and the bulk, shear and Young's moduli", "method": {"name": "small strains, starting from the crystal as relaxed in BEEF-vdW", "program": "VASP 6.6.1", "run_in": "BEEF-vdW", "as_run": ["VASP strained the relaxed crystal, in BEEF-vdW."], "in_general": "The cell is strained slightly along each independent direction, its atoms are relaxed, and the elastic constants are read from the stresses, in the ground state's own method and magnetic order. The moduli are Hill's means for a dense polycrystal at 0 K. They say how a perfect crystal gives at first, and nothing of when it yields or breaks. Our DFT code, VASP or ABINIT gives the forces and stresses, and our own scripts fit the constants to them. Outside our DFT code they also relax the atoms, and they correct VASP's stress for its cutoff."}, "notes": ["VASP strained the relaxed crystal, in BEEF-vdW."], "values": {"bulk_modulus_in_GPa": 16, "shear_modulus_in_GPa": 10, "Young's_modulus_in_GPa": 24}, "structure": {"cell": {"a": 6.537}, "sites": [["Na", "4a", 0, 0, 0], ["I", "4b", 0.5, 0.5, 0.5]], "relaxed_in": "BEEF-vdW", "starting_structure": "a measured one from the Crystallography Open Database"}, "notes_on_the_results": {"notes": ["Elastic constants in GPa (atoms relaxed under strains of about 1%): C₁₁ = 32.4, C₁₂ = 7.7, C₄₄ = 8.1.", "A polycrystal, by Hill's mean: bulk modulus 16.0 GPa, shear modulus 9.6 GPa, Young's modulus 23.9 GPa, Poisson's ratio 0.25."]}, "run_times": {"this_calculation": ["The learned potential PET-OMat, finite-difference Hessian to precondition DFT's relaxation, 2 runs (2 atoms): 1 s each on 4 vCPUs (AMD EPYC).", "VASP, BEEF-vdW relaxation in a fixed cell for the elastic constants, 2 runs (2 atoms, 7×7×7 k-mesh, 1 step): 14 to 15 s each on 16 vCPUs (AMD EPYC).", "Together these used 7.9 vCPU-minutes."]}}